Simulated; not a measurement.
{"formula": "EuSb2O4Cl", "space_group": "P4/mmm", "property": "Mössbauer parameters", "of": {"nucleus": "151Eu"}, "method": {"name": "r²SCAN", "program": "dft", "known_error": "In our tests its isomer shifts missed 26 measured ones by 1.3 mm/s on average, of a range of 14."}, "notes": ["The parameters are for atoms at rest. Velocities are for the γ ray of 21.54 keV. The coupling is eQVzz, for the ground level's tabulated quadrupole moment Q of +903 mb (Stone, IAEA, INDC(NDS)-0833, 2021).", "The isomer shift is against EuF₃, from the density at the nucleus by a straight line that is fitted to the measured shifts of 26 sites. It spreads the shifts of Eu(II) about half as widely again as they are measured. For Eu(III) it has held only in oxides and a fluoride. Beside Cl and Br, r²SCAN left that ion partly divalent, and its shift 4 mm/s too low. We haven't compared this nucleus's calculated couplings with measured ones.", "Spin–orbit coupling is left out, which can move the gradients at and beside Eu and Sb. In our tests it moved some heavy elements' by next to nothing, and Bi's in Bi₂Se₃ by over half.", "The gradients are those of the magnetic state, whose order, uneven filling of the orbitals or slight distortion can give a site a gradient or an asymmetry that the structure's symmetry forbids.", "The line was fitted to shifts from −13.6 to +0.8 mm/s, so one outside that range may be further off.", "The remaining notes are on the crystal's structure and ground state.", "r²SCAN puts Eu's filled 4f levels too high, which narrows the gap of a compound of divalent Eu or closes it, and its volume can be 5% too small. It also binds trivalent Eu too weakly, by about 0.6 eV for each Eu atom beyond its usual error, in our test against measurement.", "Beside the open 4f shell of trivalent Ce, Eu or Yb, the gap in r²SCAN usually opens at the 4f levels, and was 4 to 8 times too narrow in our tests on five oxides.", "r²SCAN can choose the wrong magnetic order, or give one to a crystal that really has none."], "caution": "The crystal's structure or ground state is in some doubt; see the notes after the results.", "structure": {"cell": {"a": 3.799, "c": 8.86}, "sites": [["Eu", "1a", 0, 0, 0], ["Sb", "2h", 0.5, 0.5, 0.2806], ["O", "4i", 0, 0.5, 0.1644], ["Cl", "1b", 0, 0, 0.5]], "relaxed_in": "r²SCAN", "starting_structure": "a calculated one from the Alexandria database"}, "values": {"sites": {"Eu": {"isomer_shift_mm_per_s": 1.7, "quadrupole_coupling_mm_per_s": null}}}, "ground_state": {"method": "r²SCAN", "program": "dft", "energy_above_hull_meV_per_atom": 33, "magnetic_order": "antiferromagnetic"}, "notes_on_the_results": {"notes": ["At Eu the calculation gives a quadrupole coupling eQVzz of −15.65 mm/s, from Vzz = −12.4 along c and η = 0, with Vzz in 10²¹ V/m².", "No quadrupole coupling is given as a value, since the f shell isn't half full, and this calculation can't be relied on for which of its orbitals are filled.", "No hyperfine field is given, since in our tests at Eu and Gd its contact part was 3 to 8 times the whole measured field.", "The remaining notes are on the crystal's structure and ground state.", "Another structure of this formula, one built by analogy with a form of YSb₂O₄Cl, in space group P42_12, lies 32 meV per atom below the crystal.", "Its Eu has a moment of about 6 μB, which marks it as trivalent, or nearly so. The real trivalent ion has no moment in its ground state, since its orbital moment, which is left out here, cancels its spin. r²SCAN also puts its one empty majority-spin 4f level at or just above the Fermi level, which closes any real gap or makes it far too narrow."]}, "run_times": {"this_property": ["r²SCAN single point with electric field gradients (16 atoms, 400 k-points, spin-polarised): 19 s on 16 vCPUs (Intel Xeon)."]}}